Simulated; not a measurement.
{"material": "NbNi₃ on Ge(110)", "family": "metallic compounds on silicon and germanium", "design": {"semiconductor": "Ge", "face": "(110)", "contact": "NbNi3"}, "name": "NbNi₃ on Ge(110)", "semiconductor": "Ge", "semiconductor_face": "(110)", "contact": "NbNi3", "contact_structure": "relaxed from COD 1522733", "contact_space_group": "Pmmn", "spin": "none, so any magnetic order is left out", "terminating_element": null, "segregated_element": null, "method": "Periodic cells of alternating semiconductor and contact, each with two interfaces and its own orientation of the contact, which takes the strain. The learned potential PET-MAD chose each cell's endings and arrangement. Our DFT code then relaxed all but the semiconductor's middle in r²SCAN (PAW, 480 eV). A barrier joins r²SCAN's Fermi level to the bulk's HSE06 band edges through the electrostatic potential in that middle, with spin–orbit coupling in the valence edge. It and the interface energy are means of the cell's two interfaces. The interface energy is against the bulk semiconductor and the strained contact, whose strain energy is the learned potential's, at the chemical potentials given, which are in the middle of any range that is left free, and against the pure element for any added atoms. That with no reservoir has each cell at the potentials that favour it least, of those that the two crystals allow. A relaxation has settled once its forces are under 0.12 eV/Å and the next step promises under 0.03 eV, or once they are under 0.35 eV/Å and two steps have gained under 0.03 eV.", "check_against_measurements": {"summary": "This method failed its comparison with measurements on such contacts. Against published barriers of 12 compound contacts on Si and Ge, half of them sputtered nitrides and most with one reading, it was 0.30 eV off (root mean square). The difference between two contacts was 0.36 eV off, which is worse than the 0.26 eV of predicting none, and had the right sign in only 7 of 18 pairs that differ by 0.2 eV or more. Three of the nitrides, including the worst miss, had an amorphous layer at the interface, which the calculation lacks, but it fails without them too. SiGe and interface energies are unchecked. So these values are this method's, and aren't known to be a real contact's.", "properties": {}}, "known_limit": "In the comparison with measurements, six of the seven contacts on Ge whose electron barriers were calculated under 0.35 eV measure 0.49 to 0.60 eV. So a low calculated electron barrier on Ge, or a high one for holes, is probably not a real contact's.", "notes": ["every interface is clean and at 0 K; the search lets the outer 3 to 4 Å of each crystal mix, which for a reactive metal can take up most or all of the contact, as that may be only 11 Å thick", "the search is short and can miss the lowest arrangement, and the barriers have no image lowering or band bending", "the k-mesh is shifted to leave out the zone's centre, so states at a band's very edge aren't sampled; a negative barrier means that the Fermi level lies in the band, and its size is rough", "VASP supplied the band edges' small steps from the k-mesh to the true extrema, and the spin–orbit shift"], "electron_barrier_eV": 0.54, "hole_barrier_eV": 0.11, "hse06_band_gap_eV": 0.65, "interface_energy_J_per_m2": 0.75, "interface_energy_with_no_reservoir_J_per_m2": 0.99, "values_are": "means over the cells", "cells_without_a_result": 0, "barrier_standard_error_eV": 0.1, "barrier_standard_error_is": "from the 0.14 eV by which such a contact's cells usually scatter", "chemical_potentials_against_the_elements_eV": {"Ge": 0.0, "Nb": -0.56, "Ni": -0.19}, "cells": [{"contact_face": "(110)", "contact_strains_percent": [2.7, -0.5], "area_angstrom2": 91.1, "formula": "Ge104Nb18Ni71", "electron_barrier_eV": 0.56, "hole_barrier_eV": 0.09, "interface_energy_J_per_m2": 0.74, "k_mesh": [4, 2, 1], "largest_force_eV_per_angstrom": 0.036, "relaxation_settled": true, "thickest_mixed_layer_angstrom": 1.2, "contact_atoms": 89, "contact_atoms_over_3.6_angstrom_from_the_semiconductors": 41, "structure_from_the_learned_potential": {"lattice_angstrom": [[8.027, 0.0, 0.0], [0.0, 11.351, 0.0], [-1.984, -1.962, 37.299]], "species": ["Ni", "Ni", "Ni", "Ni", "Ni", "Ni", "Nb", "Nb", "Nb", "Nb", "Nb", "Nb", "Ni", "Ni", "Ni", "Ni", "Ni", "Ni", "Ni", "Ni", "Ni", "Ni", "Ni", "Ge", "Ni", "Ni", "Ni", "Ni", "Ni", "Ni", "Ge", "Ge", "Ge", "Ge", "Ge", "Ge", "Ge", "Ge", "Ge", "Ge", "Ge", "Ge", "Ge", "Ge", "Ge", "Ge", "Ge", "Ge", "Ge", "Ge", "Ge", "Ge", "Ge", "Ge", "Ge", "Ge", "Ge", "Ge", "Ge", "Ge", "Ge", "Ge", "Ge", "Ge", "Ge", "Ge", "Ge", "Ge", "Ge", "Ge", "Ge", "Ge", "Ge", "Ge", "Ge", "Ge", "Ge", "Ge", "Ge", "Ge", "Ge", "Ge", "Ge", "Ge", "Ge", "Ge", "Ge", "Ge", "Ge", "Ge", "Ge", "Ge", "Ge", "Ge", "Ge", "Ge", "Ge", "Ge", "Ge", "Ge", "Ge", "Ge", "Ge", "Ge", "Ge", "Ge", "Ge", "Ge", "Ge", "Ge", "Ge", "Ge", "Ge", "Ge", "Ge", "Ge", "Ge", "Ge", "Ge", "Ge", "Ge", "Ge", "Ge", "Ge", "Ge", "Ge", "Ge", "Ge", "Ge", "Ge", "Ge", "Ge", "Ge", "Ni", "Ni", "Ni", "Ni", "Ni", "Ni", "Ni", "Ni", "Ni", "Ni", "Ni", "Ni", "Ni", "Ni", "Ni", "Ni", "Ni", "Ni", "Nb", "Nb", "Nb", "Nb", "Nb", "Nb", "Ni", "Ni", "Ni", "Ni", "Ni", "Ni", "Ni", "Ni", "Ni", "Ni", "Ni", "Ni", "Ni", "Ni", "Ni", "Ni", "Ni", "Ni", "Nb", "Nb", "Nb", "Nb", "Nb", "Nb", "Ni", "Ni", "Ni", "Ni", "Ni", "Ni", "Ni", "Ni", "Ni", "Ni", "Ni", "Ni"], "cartesian_positions_angstrom": [[7.654, 8.168, -16.182], [5.818, 5.143, -16.152], [3.19, 8.907, -16.149], [5.042, 0.673, -16.098], [0.487, 1.359, -16.09], [2.268, 4.393, -16.095], [2.868, 1.95, -15.403], [1.028, 10.262, -15.411], [5.584, 9.522, -15.394], [6.376, 2.767, -15.319], [3.649, 6.479, -15.348], [0.183, 5.684, -15.334], [1.569, 7.815, -14.689], [4.203, 4.149, -14.582], [6.059, 7.088, -14.597], [3.466, 10.842, -14.501], [7.024, 0.322, -14.45], [0.727, 3.212, -14.382], [7.528, 8.992, -13.822], [6.4, 4.77, -13.714], [1.372, 0.778, -13.709], [3.951, 8.512, -13.664], [2.093, 5.146, -13.604], [4.895, 1.22, -13.571], [0.014, 6.752, -13.099], [2.973, 2.671, -13.059], [1.754, 9.585, -13.065], [5.64, 10.321, -12.962], [4.39, 6.141, -12.957], [6.654, 2.518, -12.461], [2.301, 7.279, -12.475], [5.922, 7.978, -12.377], [7.942, 10.772, -12.337], [0.117, 4.593, -12.223], [4.701, 3.937, -12.159], [3.55, 10.425, -12.088], [0.977, 2.265, -11.986], [6.072, 1.62, -10.274], [4.134, 5.524, -10.141], [6.061, 7.069, -10.064], [2.108, 6.976, -10.034], [0.053, 5.651, -9.984], [3.999, 0.23, -9.994], [7.901, 11.334, -9.916], [1.865, 1.442, -9.848], [6.023, 2.792, -8.073], [2.046, 8.505, -8.075], [4.021, 9.989, -8.082], [5.986, 8.497, -8.052], [4.063, 4.246, -8.027], [7.986, 4.246, -7.99], [8.008, 9.854, -8.001], [1.998, 2.923, -7.949], [6.02, 7.095, -6.02], [6.02, 1.419, -6.02], [2.007, 7.095, -6.02], [2.007, 1.419, -6.02], [0.0, 0.0, -6.02], [0.0, 5.676, -6.02], [4.013, 0.0, -6.02], [4.013, 5.676, -6.02], [0.0, 9.932, -4.013], [0.0, 4.257, -4.013], [4.013, 9.932, -4.013], [4.013, 4.257, -4.013], [2.007, 2.838, -4.013], [2.007, 8.514, -4.013], [6.02, 2.838, -4.013], [6.02, 8.514, -4.013], [2.007, 1.419, -2.007], [2.007, 7.095, -2.007], [6.02, 1.419, -2.007], [6.02, 7.095, -2.007], [4.013, 5.676, -2.007], [4.013, 0.0, -2.007], [0.0, 5.676, -2.007], [0.0, 0.0, -2.007], [4.013, 4.257, 0.0], [4.013, 9.932, 0.0], [0.0, 4.257, 0.0], [0.0, 9.932, 0.0], [6.02, 8.514, 0.0], [6.02, 2.838, 0.0], [2.007, 8.514, 0.0], [2.007, 2.838, 0.0], [6.02, 7.095, 2.007], [6.02, 1.419, 2.007], [2.007, 7.095, 2.007], [2.007, 1.419, 2.007], [0.0, 0.0, 2.007], [0.0, 5.676, 2.007], [4.013, 0.0, 2.007], [4.013, 5.676, 2.007], [0.0, 9.932, 4.013], [0.0, 4.257, 4.013], [4.013, 9.932, 4.013], [4.013, 4.257, 4.013], [2.007, 2.838, 4.013], [2.007, 8.514, 4.013], [6.02, 2.838, 4.013], [6.02, 8.514, 4.013], [2.007, 1.419, 6.02], [2.007, 7.095, 6.02], [6.02, 1.419, 6.02], [6.02, 7.095, 6.02], [4.013, 5.676, 6.02], [4.013, 0.0, 6.02], [0.0, 5.676, 6.02], [0.0, 0.0, 6.02], [4.034, 4.182, 7.934], [1.973, 2.863, 7.969], [7.996, 4.24, 7.992], [6.056, 8.541, 8.064], [4.009, 9.921, 8.079], [6.025, 2.788, 8.041], [1.984, 8.524, 8.081], [8.025, 9.993, 8.107], [4.129, 5.719, 9.773], [1.95, 1.442, 9.939], [0.048, 5.578, 10.017], [2.062, 7.0, 10.046], [6.126, 7.102, 10.071], [3.939, 11.362, 10.101], [7.95, 0.029, 10.194], [5.938, 1.464, 10.127], [4.382, 4.682, 11.946], [2.123, 2.71, 12.021], [0.241, 4.36, 12.216], [5.553, 2.563, 12.367], [2.222, 7.157, 12.544], [5.875, 7.573, 12.548], [3.446, 11.039, 12.562], [7.843, 10.454, 12.554], [2.486, 4.69, 13.11], [1.285, 0.913, 13.175], [0.119, 8.162, 13.185], [5.686, 0.409, 13.225], [3.843, 8.735, 13.202], [6.333, 5.01, 13.218], [3.563, 1.85, 13.74], [7.353, 2.47, 13.775], [4.248, 6.308, 13.803], [1.773, 9.954, 13.885], [6.129, 9.491, 13.921], [0.611, 5.888, 13.975], [4.677, 3.93, 14.68], [1.448, 3.093, 14.71], [7.597, 0.081, 14.751], [6.605, 6.957, 14.768], [4.077, 10.683, 14.807], [2.132, 7.691, 14.822], [5.478, 1.494, 15.462], [7.259, 4.453, 15.514], [1.974, 0.684, 15.538], [0.041, 9.006, 15.568], [4.568, 8.276, 15.576], [2.66, 5.253, 15.584], [7.842, 2.044, 16.278], [5.078, 5.828, 16.288], [3.323, 2.727, 16.285], [5.994, 10.359, 16.328], [2.455, 9.637, 16.359], [0.549, 6.55, 16.365], [1.217, 3.944, 17.111], [3.939, 0.213, 17.13], [6.545, 7.771, 17.151], [5.57, 3.49, 17.09], [0.256, 11.056, 17.139], [2.883, 7.281, 17.162], [3.503, 4.676, 17.95], [6.207, 0.927, 17.933], [0.839, 8.495, 17.968], [1.694, 1.626, 17.947], [4.37, 9.215, 17.967], [6.995, 5.4, 17.929], [4.096, 2.221, 18.735], [6.78, 9.807, 18.759], [1.401, 5.987, 18.742], [4.872, 6.772, 18.732], [7.546, 2.985, 18.726], [2.231, 10.577, 18.756], [1.915, 3.574, 19.542], [4.638, 11.176, 19.559], [7.303, 7.358, 19.521], [5.444, 4.288, 19.521], [0.105, 0.539, 19.522], [2.792, 8.099, 19.541], [3.37, 5.516, 20.338], [6.068, 1.716, 20.38], [0.758, 9.289, 20.366], [7.736, 4.994, 20.321], [2.419, 1.244, 20.374], [5.08, 8.837, 20.367]]}, "structure_relaxed_in_r2scan": {"lattice_angstrom": [[8.027, 0.0, 0.0], [0.0, 11.351, 0.0], [-1.966, -1.952, 37.27]], "species": ["Ni", "Ni", "Ni", "Ni", "Ni", "Ni", "Nb", "Nb", "Nb", "Nb", "Nb", "Nb", "Ni", "Ni", "Ni", "Ni", "Ni", "Ni", "Ni", "Ni", "Ni", "Ni", "Ni", "Ge", "Ni", "Ni", "Ni", "Ni", "Ni", "Ni", "Ge", "Ge", "Ge", "Ge", "Ge", "Ge", "Ge", "Ge", "Ge", "Ge", "Ge", "Ge", "Ge", "Ge", "Ge", "Ge", "Ge", "Ge", "Ge", "Ge", "Ge", "Ge", "Ge", "Ge", "Ge", "Ge", "Ge", "Ge", "Ge", "Ge", "Ge", "Ge", "Ge", "Ge", "Ge", "Ge", "Ge", "Ge", "Ge", "Ge", "Ge", "Ge", "Ge", "Ge", "Ge", "Ge", "Ge", "Ge", "Ge", "Ge", "Ge", "Ge", "Ge", "Ge", "Ge", "Ge", "Ge", "Ge", "Ge", "Ge", "Ge", "Ge", "Ge", "Ge", "Ge", "Ge", "Ge", "Ge", "Ge", "Ge", "Ge", "Ge", "Ge", "Ge", "Ge", "Ge", "Ge", "Ge", "Ge", "Ge", "Ge", "Ge", "Ge", "Ge", "Ge", "Ge", "Ge", "Ge", "Ge", "Ge", "Ge", "Ge", "Ge", "Ge", "Ge", "Ge", "Ge", "Ge", "Ge", "Ge", "Ge", "Ge", "Ge", "Ni", "Ni", "Ni", "Ni", "Ni", "Ni", "Ni", "Ni", "Ni", "Ni", "Ni", "Ni", "Ni", "Ni", "Ni", "Ni", "Ni", "Ni", "Nb", "Nb", "Nb", "Nb", "Nb", "Nb", "Ni", "Ni", "Ni", "Ni", "Ni", "Ni", "Ni", "Ni", "Ni", "Ni", "Ni", "Ni", "Ni", "Ni", "Ni", "Ni", "Ni", "Ni", "Nb", "Nb", "Nb", "Nb", "Nb", "Nb", "Ni", "Ni", "Ni", "Ni", "Ni", "Ni", "Ni", "Ni", "Ni", "Ni", "Ni", "Ni"], "cartesian_positions_angstrom": [[7.651, 8.183, -16.182], [5.831, 5.144, -16.144], [3.181, 8.9, -16.144], [5.037, 0.673, -16.116], [0.49, 1.37, -16.086], [2.281, 4.404, -16.097], [2.876, 1.957, -15.402], [1.018, 10.271, -15.4], [5.584, 9.532, -15.38], [6.365, 2.766, -15.313], [3.646, 6.476, -15.325], [0.19, 5.69, -15.32], [1.559, 7.814, -14.688], [4.22, 4.13, -14.563], [6.061, 7.074, -14.582], [3.463, 10.837, -14.519], [7.017, 0.346, -14.446], [0.688, 3.223, -14.385], [7.529, 8.986, -13.818], [6.413, 4.764, -13.694], [1.407, 0.786, -13.701], [3.969, 8.521, -13.665], [2.097, 5.12, -13.595], [4.869, 1.25, -13.569], [0.035, 6.756, -13.081], [2.954, 2.715, -13.049], [1.765, 9.566, -13.055], [5.66, 10.363, -12.944], [4.408, 6.148, -12.915], [6.631, 2.517, -12.411], [2.322, 7.262, -12.488], [5.912, 7.995, -12.378], [7.956, 10.757, -12.352], [0.119, 4.572, -12.206], [4.71, 3.939, -12.142], [3.554, 10.444, -12.111], [0.981, 2.267, -11.971], [6.057, 1.628, -10.253], [4.161, 5.522, -10.133], [6.062, 7.081, -10.053], [2.11, 6.947, -10.042], [0.041, 5.652, -9.976], [4.011, 0.212, -9.984], [7.884, 11.345, -9.92], [1.868, 1.415, -9.839], [6.022, 2.789, -8.06], [2.052, 8.492, -8.081], [4.019, 9.98, -8.069], [5.989, 8.503, -8.038], [4.064, 4.244, -8.019], [7.98, 4.246, -7.983], [8.016, 9.854, -8.005], [1.995, 2.914, -7.952], [6.02, 7.095, -6.02], [6.02, 1.419, -6.02], [2.007, 7.095, -6.02], [2.007, 1.419, -6.02], [0.0, 0.0, -6.02], [0.0, 5.676, -6.02], [4.013, 0.0, -6.02], [4.013, 5.676, -6.02], [0.0, 9.932, -4.013], [0.0, 4.257, -4.013], [4.013, 9.932, -4.013], [4.013, 4.257, -4.013], [2.007, 2.838, -4.013], [2.007, 8.514, -4.013], [6.02, 2.838, -4.013], [6.02, 8.514, -4.013], [2.007, 1.419, -2.007], [2.007, 7.095, -2.007], [6.02, 1.419, -2.007], [6.02, 7.095, -2.007], [4.013, 5.676, -2.007], [4.013, 0.0, -2.007], [0.0, 5.676, -2.007], [0.0, 0.0, -2.007], [4.013, 4.257, 0.0], [4.013, 9.932, 0.0], [0.0, 4.257, 0.0], [0.0, 9.932, 0.0], [6.02, 8.514, 0.0], [6.02, 2.838, 0.0], [2.007, 8.514, 0.0], [2.007, 2.838, 0.0], [6.02, 7.095, 2.007], [6.02, 1.419, 2.007], [2.007, 7.095, 2.007], [2.007, 1.419, 2.007], [0.0, 0.0, 2.007], [0.0, 5.676, 2.007], [4.013, 0.0, 2.007], [4.013, 5.676, 2.007], [0.0, 9.932, 4.013], [0.0, 4.257, 4.013], [4.013, 9.932, 4.013], [4.013, 4.257, 4.013], [2.007, 2.838, 4.013], [2.007, 8.514, 4.013], [6.02, 2.838, 4.013], [6.02, 8.514, 4.013], [2.007, 1.419, 6.02], [2.007, 7.095, 6.02], [6.02, 1.419, 6.02], [6.02, 7.095, 6.02], [4.013, 5.676, 6.02], [4.013, 0.0, 6.02], [0.0, 5.676, 6.02], [0.0, 0.0, 6.02], [4.037, 4.189, 7.934], [1.978, 2.868, 7.962], [8.002, 4.251, 7.997], [6.053, 8.535, 8.062], [4.009, 9.92, 8.086], [6.037, 2.801, 8.02], [1.986, 8.512, 8.092], [8.028, 9.981, 8.098], [4.125, 5.707, 9.792], [1.962, 1.456, 9.931], [0.023, 5.555, 10.053], [2.046, 6.967, 10.051], [6.124, 7.096, 10.072], [3.958, 11.395, 10.087], [7.974, 0.027, 10.18], [5.973, 1.467, 10.08], [4.345, 4.627, 11.953], [2.129, 2.719, 12.02], [0.218, 4.311, 12.258], [5.582, 2.562, 12.302], [2.215, 7.155, 12.555], [5.842, 7.595, 12.547], [3.44, 11.055, 12.552], [7.851, 10.44, 12.546], [2.45, 4.714, 13.104], [1.289, 0.909, 13.146], [0.09, 8.156, 13.166], [5.675, 0.425, 13.215], [3.823, 8.741, 13.189], [6.308, 5.053, 13.206], [3.556, 1.851, 13.75], [7.338, 2.481, 13.768], [4.23, 6.305, 13.819], [1.765, 9.961, 13.892], [6.126, 9.501, 13.926], [0.593, 5.911, 13.976], [4.717, 3.916, 14.674], [1.442, 3.098, 14.701], [7.604, 0.095, 14.736], [6.602, 6.966, 14.773], [4.077, 10.69, 14.799], [2.125, 7.693, 14.825], [5.47, 1.492, 15.462], [7.271, 4.449, 15.502], [1.974, 0.69, 15.519], [0.041, 9.016, 15.552], [4.562, 8.274, 15.568], [2.658, 5.246, 15.572], [7.827, 2.044, 16.281], [5.066, 5.828, 16.299], [3.316, 2.733, 16.285], [5.987, 10.341, 16.327], [2.446, 9.637, 16.356], [0.542, 6.537, 16.375], [1.205, 3.952, 17.11], [3.938, 0.21, 17.122], [6.547, 7.769, 17.146], [5.575, 3.485, 17.087], [0.257, 11.057, 17.127], [2.88, 7.278, 17.154], [3.508, 4.678, 17.939], [6.209, 0.928, 17.914], [0.847, 8.499, 17.95], [1.702, 1.634, 17.922], [4.374, 9.216, 17.951], [6.991, 5.4, 17.917], [4.107, 2.218, 18.725], [6.793, 9.811, 18.738], [1.411, 5.983, 18.734], [4.868, 6.779, 18.721], [7.544, 2.991, 18.718], [2.229, 10.589, 18.728], [1.921, 3.581, 19.533], [4.643, 11.181, 19.54], [7.31, 7.366, 19.507], [5.452, 4.291, 19.518], [0.116, 0.54, 19.508], [2.8, 8.101, 19.529], [3.379, 5.522, 20.324], [6.083, 1.727, 20.36], [0.768, 9.295, 20.336], [7.743, 5.007, 20.304], [2.431, 1.258, 20.341], [5.104, 8.843, 20.347]]}}, {"contact_face": "(010)", "contact_strains_percent": [2.8, -2.9], "area_angstrom2": 113.9, "formula": "Ge131Nb30Ni105", "electron_barrier_eV": 0.51, "hole_barrier_eV": 0.14, "interface_energy_J_per_m2": 0.75, "k_mesh": [4, 2, 1], "largest_force_eV_per_angstrom": 0.051, "relaxation_settled": true, "thickest_mixed_layer_angstrom": 1.5, "contact_atoms": 135, "contact_atoms_over_3.6_angstrom_from_the_semiconductors": 77, "structure_from_the_learned_potential": {"lattice_angstrom": [[-8.027, 5.676, 0.0], [-4.013, -11.351, 0.0], [-2.036, -3.819, 39.786]], "species": ["Ni", "Ni", "Ni", "Ni", "Ni", "Ni", "Ni", "Ni", "Ni", "Ni", "Ni", "Ni", "Nb", "Nb", "Nb", "Nb", "Nb", "Ni", "Ni", "Nb", "Ni", "Ni", "Ni", "Ni", "Ge", "Ni", "Ni", "Ni", "Ni", "Ni", "Ni", "Ni", "Ni", "Ni", "Ni", "Ge", "Ge", "Ge", "Ge", "Ge", "Ge", "Ge", "Ni", "Ni", "Ni", "Ge", "Ge", "Ge", "Ge", "Ge", "Ge", "Ge", "Ge", "Ge", "Ge", "Ge", "Ge", "Ge", "Ge", "Ge", "Ge", "Ge", "Ge", "Ge", "Ge", "Ge", "Ge", "Ge", "Ge", "Ge", "Ge", "Ge", "Ge", "Ge", "Ge", "Ge", "Ge", "Ge", "Ge", "Ge", "Ge", "Ge", "Ge", "Ge", "Ge", "Ge", "Ge", "Ge", "Ge", "Ge", "Ge", "Ge", "Ge", "Ge", "Ge", "Ge", "Ge", "Ge", "Ge", "Ge", "Ge", "Ge", "Ge", "Ge", "Ge", "Ge", "Ge", "Ge", "Ge", "Ge", "Ge", "Ge", "Ge", "Ge", "Ge", "Ge", "Ge", "Ge", "Ge", "Ge", "Ge", "Ge", "Ge", "Ge", "Ge", "Ge", "Ge", "Ge", "Ge", "Ge", "Ge", "Ge", "Ge", "Ge", "Ge", "Ge", "Ge", "Ge", "Ge", "Ge", "Ge", "Ge", "Ge", "Ge", "Ge", "Ge", "Ge", "Ge", "Ge", "Ge", "Ge", "Ge", "Ge", "Ge", "Ge", "Ge", "Ge", "Ge", "Ge", "Ge", "Ge", "Ni", "Ni", "Ni", "Ge", "Ge", "Ge", "Ge", "Ge", "Ge", "Ni", "Ni", "Ni", "Ni", "Ni", "Ni", "Ni", "Ni", "Ni", "Ni", "Ge", "Ni", "Ni", "Ni", "Ni", "Nb", "Ni", "Nb", "Ni", "Ni", "Nb", "Nb", "Nb", "Nb", "Ni", "Ni", "Ni", "Ni", "Ni", "Ni", "Ni", "Ni", "Ni", "Ni", "Ni", "Ni", "Ni", "Ni", "Ni", "Ni", "Ni", "Ni", "Nb", "Nb", "Nb", "Nb", "Nb", "Nb", "Ni", "Ni", "Ni", "Ni", "Ni", "Ni", "Ni", "Ni", "Ni", "Ni", "Ni", "Ni", "Ni", "Ni", "Ni", "Ni", "Ni", "Ni", "Nb", "Nb", "Nb", "Nb", "Nb", "Nb", "Ni", "Ni", "Ni", "Ni", "Ni", "Ni", "Ni", "Ni", "Ni", "Ni", "Ni", "Ni", "Ni", "Ni", "Ni", "Ni", "Ni", "Ni", "Nb", "Nb", "Nb", "Nb", "Nb", "Nb"], "cartesian_positions_angstrom": [[-6.401, 0.072, -16.135], [-8.701, 1.373, -16.119], [-10.706, -4.296, -16.084], [-8.396, 3.847, -16.115], [-6.697, -2.401, -16.109], [-4.388, -3.723, -16.074], [-4.665, 3.269, -16.062], [-2.67, -0.522, -16.076], [-6.398, -9.377, -16.03], [-8.393, -5.58, -16.038], [-10.421, -1.808, -15.999], [-4.7, -6.193, -15.94], [-6.673, 2.321, -14.923], [-4.679, -1.488, -14.919], [-8.646, -3.313, -14.883], [-0.563, 0.326, -14.844], [-2.602, -5.192, -14.808], [-8.316, -0.777, -14.822], [-2.282, -2.717, -14.828], [-6.745, -7.081, -14.749], [-4.439, 1.002, -14.799], [-10.318, -6.519, -14.767], [-6.342, -4.549, -14.688], [-4.422, -8.413, -14.574], [-2.612, 1.66, -13.616], [-10.674, -4.179, -13.603], [-6.405, 0.166, -13.566], [-8.614, 1.379, -13.538], [-4.62, 3.177, -13.51], [-10.249, -1.736, -13.465], [-2.634, -0.718, -13.489], [-8.346, 3.818, -13.473], [-8.48, -5.487, -13.462], [-6.678, -2.232, -13.469], [-4.344, -3.548, -13.444], [-4.621, -6.208, -13.302], [-10.795, -6.205, -12.414], [-2.2, -2.92, -12.381], [-8.369, -0.674, -12.351], [-6.471, -4.224, -12.347], [-4.742, -1.076, -12.308], [-6.544, 2.27, -12.292], [-4.824, -10.51, -12.264], [-5.891, -8.09, -12.177], [-2.742, -5.27, -12.207], [-8.941, -3.349, -12.115], [-3.6, -8.415, -11.815], [-7.802, -6.917, -11.763], [-6.164, -9.747, -10.396], [-3.974, -5.846, -10.182], [-11.889, -5.544, -10.158], [-4.147, 0.062, -10.164], [-2.072, -4.172, -10.067], [-6.152, 1.465, -10.007], [-8.12, 0.038, -9.982], [-6.003, -4.494, -9.93], [-9.871, -4.125, -9.883], [-8.047, -5.76, -9.66], [-5.959, -8.63, -8.118], [-8.045, 4.334, -8.12], [-4.043, -1.336, -8.105], [-5.992, -2.836, -8.077], [-2.049, -2.764, -8.048], [-4.005, -7.097, -8.054], [-7.997, -1.41, -8.019], [-6.086, 2.852, -8.002], [-9.999, -2.751, -7.924], [-7.998, -7.274, -7.849], [-6.02, -4.257, -6.02], [-6.02, 1.419, -6.02], [-2.007, -4.257, -6.02], [-2.007, 1.419, -6.02], [-10.033, -4.257, -6.02], [-4.013, 0.0, -6.02], [-8.027, -5.676, -6.02], [0.0, 0.0, -6.02], [-4.013, -5.676, -6.02], [-8.027, 0.0, -6.02], [-4.013, -1.419, -4.013], [-8.027, -7.095, -4.013], [-8.027, 4.257, -4.013], [-4.013, -7.095, -4.013], [-8.027, -1.419, -4.013], [-6.02, -8.514, -4.013], [-6.02, -2.838, -4.013], [-10.033, -2.838, -4.013], [-2.007, -2.838, -4.013], [-6.02, 2.838, -4.013], [-2.007, 1.419, -2.007], [-6.02, -4.257, -2.007], [-10.033, -4.257, -2.007], [-2.007, -4.257, -2.007], [-6.02, 1.419, -2.007], [-4.013, -5.676, -2.007], [-4.013, 0.0, -2.007], [-8.027, 0.0, -2.007], [0.0, 0.0, -2.007], [-8.027, -5.676, -2.007], [-4.013, -7.095, 0.0], [-4.013, -1.419, 0.0], [-8.027, -1.419, 0.0], [-8.027, 4.257, 0.0], [-8.027, -7.095, 0.0], [-2.007, -2.838, 0.0], [-6.02, -8.514, 0.0], [-6.02, 2.838, 0.0], [-10.033, -2.838, 0.0], [-6.02, -2.838, 0.0], [-2.007, -4.257, 2.007], [-2.007, 1.419, 2.007], [-6.02, 1.419, 2.007], [-10.033, -4.257, 2.007], [-6.02, -4.257, 2.007], [0.0, 0.0, 2.007], [-4.013, -5.676, 2.007], [-8.027, -5.676, 2.007], [-8.027, 0.0, 2.007], [-4.013, 0.0, 2.007], [-8.027, 4.257, 4.013], [-4.013, -7.095, 4.013], [-8.027, -7.095, 4.013], [-8.027, -1.419, 4.013], [-4.013, -1.419, 4.013], [-10.033, -2.838, 4.013], [-2.007, -2.838, 4.013], [-6.02, -2.838, 4.013], [-6.02, 2.838, 4.013], [-6.02, -8.514, 4.013], [-10.033, -4.257, 6.02], [-2.007, -4.257, 6.02], [-6.02, -4.257, 6.02], [-6.02, 1.419, 6.02], [-2.007, 1.419, 6.02], [-8.027, 0.0, 6.02], [0.0, 0.0, 6.02], [-4.013, 0.0, 6.02], [-8.027, -5.676, 6.02], [-4.013, -5.676, 6.02], [-8.022, 4.062, 7.827], [-5.967, -8.435, 7.925], [-8.014, -7.138, 7.996], [-3.967, -7.096, 8.011], [-2.097, -2.83, 8.023], [-6.056, -2.758, 8.056], [-8.061, -1.345, 8.113], [-10.0, -2.867, 8.105], [-5.981, 2.725, 8.106], [-4.038, -1.302, 8.158], [-8.06, 5.571, 9.635], [-5.79, -9.801, 9.884], [-10.028, -4.536, 9.978], [-4.093, -5.673, 9.988], [-2.131, -4.234, 10.033], [-6.053, -4.192, 10.061], [-7.959, -5.842, 10.061], [-8.143, 0.041, 10.183], [-3.856, 0.269, 10.179], [-6.214, 1.673, 10.395], [-8.11, 4.433, 11.754], [-7.936, -7.676, 11.968], [-4.982, -9.086, 12.152], [-6.709, -5.344, 12.158], [-4.762, 1.273, 12.216], [-6.186, 3.335, 12.206], [-8.77, -1.161, 12.292], [-2.54, -3.446, 12.329], [-4.317, -6.443, 12.339], [-6.193, -2.991, 12.381], [-10.312, -4.544, 12.443], [-3.029, -0.436, 12.448], [-10.763, -2.375, 13.365], [-8.329, -3.534, 13.41], [-6.637, -0.758, 13.482], [-0.481, 0.194, 13.516], [-8.769, -6.08, 13.49], [-6.258, -7.412, 13.496], [-4.328, -1.984, 13.532], [-8.635, 3.118, 13.543], [-4.621, -4.404, 13.549], [-2.396, -5.606, 13.58], [-6.647, 1.636, 13.628], [-2.67, 1.524, 13.652], [-4.483, 2.948, 14.557], [-2.316, -0.89, 14.743], [-10.369, -4.519, 14.779], [-6.716, -5.233, 14.771], [-8.464, 0.937, 14.81], [-6.732, 4.291, 14.754], [-6.309, -2.758, 14.834], [-4.322, -6.499, 14.837], [-4.602, 0.306, 14.826], [-8.733, -1.542, 14.904], [-4.663, -9.005, 14.909], [-2.666, -3.419, 14.941], [-6.453, -7.514, 16.004], [-0.406, 0.066, 16.057], [-8.753, -6.222, 16.021], [-6.43, 1.943, 16.038], [-6.709, -0.559, 16.065], [-8.701, 3.235, 16.066], [-8.416, -3.753, 16.09], [-10.736, -2.427, 16.121], [-4.4, -1.867, 16.121], [-4.725, -4.345, 16.113], [-2.719, 1.339, 16.105], [-2.411, -5.649, 16.152], [-8.785, -1.568, 17.389], [-6.783, 4.113, 17.312], [-6.807, -5.36, 17.328], [-2.77, -3.457, 17.407], [-4.777, 0.335, 17.344], [-4.8, -9.138, 17.378], [-10.474, -4.694, 17.346], [-8.452, 0.988, 17.358], [-4.46, 2.886, 17.258], [-4.483, -6.585, 17.358], [-6.454, -2.797, 17.362], [-2.429, -0.9, 17.345], [-8.434, -3.757, 18.624], [-6.408, 1.935, 18.602], [-6.451, -7.542, 18.594], [-2.408, -5.641, 18.649], [-4.403, -1.844, 18.644], [-0.406, 0.035, 18.627], [-10.749, -2.447, 18.638], [-8.724, 3.234, 18.625], [-8.743, -6.244, 18.6], [-4.722, -4.336, 18.64], [-6.712, -0.546, 18.628], [-2.726, 1.337, 18.644], [-10.38, -4.634, 19.89], [-8.348, 1.06, 19.902], [-4.361, 2.935, 19.878], [-4.36, -6.524, 19.896], [-6.347, -2.73, 19.901], [-2.347, -0.836, 19.921], [-8.692, -1.502, 19.893], [-6.696, 4.166, 19.88], [-6.698, -5.297, 19.868], [-2.674, -3.387, 19.916], [-4.683, 0.392, 19.912], [-4.7, -9.081, 19.915], [-10.745, -2.449, 21.152], [-8.735, 3.238, 21.167], [-8.737, -6.24, 21.143], [-4.717, -4.333, 21.163], [-6.709, -0.548, 21.173], [-2.726, 1.328, 21.205], [-8.429, -3.756, 21.145], [-6.409, 1.933, 21.176], [-6.435, -7.544, 21.157], [-2.405, -5.636, 21.165], [-4.405, -1.844, 21.2], [-0.42, 0.03, 21.197], [-8.783, -1.563, 22.388], [-6.791, 4.106, 22.428], [-6.786, -5.358, 22.39], [-2.771, -3.444, 22.443], [-4.768, 0.331, 22.489], [-4.809, -9.15, 22.463], [-10.494, -4.698, 22.435], [-8.448, 0.996, 22.449], [-4.443, 2.869, 22.467], [-4.463, -6.587, 22.43], [-6.45, -2.799, 22.44], [-2.448, -0.888, 22.536]]}, "structure_relaxed_in_r2scan": {"lattice_angstrom": [[-8.027, 5.676, 0.0], [-4.013, -11.351, 0.0], [-2.04, -3.823, 39.757]], "species": ["Ni", "Ni", "Ni", "Ni", "Ni", "Ni", "Ni", "Ni", "Ni", "Ni", "Ni", "Ni", "Nb", "Nb", "Nb", "Nb", "Nb", "Ni", "Ni", "Nb", "Ni", "Ni", "Ni", "Ni", "Ge", "Ni", "Ni", "Ni", "Ni", "Ni", "Ni", "Ni", "Ni", "Ni", "Ni", "Ge", "Ge", "Ge", "Ge", "Ge", "Ge", "Ge", "Ni", "Ni", "Ni", "Ge", "Ge", "Ge", "Ge", "Ge", "Ge", "Ge", "Ge", "Ge", "Ge", "Ge", "Ge", "Ge", "Ge", "Ge", "Ge", "Ge", "Ge", "Ge", "Ge", "Ge", "Ge", "Ge", "Ge", "Ge", "Ge", "Ge", "Ge", "Ge", "Ge", "Ge", "Ge", "Ge", "Ge", "Ge", "Ge", "Ge", "Ge", "Ge", "Ge", "Ge", "Ge", "Ge", "Ge", "Ge", "Ge", "Ge", "Ge", "Ge", "Ge", "Ge", "Ge", "Ge", "Ge", "Ge", "Ge", "Ge", "Ge", "Ge", "Ge", "Ge", "Ge", "Ge", "Ge", "Ge", "Ge", "Ge", "Ge", "Ge", "Ge", "Ge", "Ge", "Ge", "Ge", "Ge", "Ge", "Ge", "Ge", "Ge", "Ge", "Ge", "Ge", "Ge", "Ge", "Ge", "Ge", "Ge", "Ge", "Ge", "Ge", "Ge", "Ge", "Ge", "Ge", "Ge", "Ge", "Ge", "Ge", "Ge", "Ge", "Ge", "Ge", "Ge", "Ge", "Ge", "Ge", "Ge", "Ge", "Ge", "Ge", "Ge", "Ge", "Ge", "Ge", "Ge", "Ge", "Ni", "Ni", "Ni", "Ge", "Ge", "Ge", "Ge", "Ge", "Ge", "Ni", "Ni", "Ni", "Ni", "Ni", "Ni", "Ni", "Ni", "Ni", "Ni", "Ge", "Ni", "Ni", "Ni", "Ni", "Nb", "Ni", "Nb", "Ni", "Ni", "Nb", "Nb", "Nb", "Nb", "Ni", "Ni", "Ni", "Ni", "Ni", "Ni", "Ni", "Ni", "Ni", "Ni", "Ni", "Ni", "Ni", "Ni", "Ni", "Ni", "Ni", "Ni", "Nb", "Nb", "Nb", "Nb", "Nb", "Nb", "Ni", "Ni", "Ni", "Ni", "Ni", "Ni", "Ni", "Ni", "Ni", "Ni", "Ni", "Ni", "Ni", "Ni", "Ni", "Ni", "Ni", "Ni", "Nb", "Nb", "Nb", "Nb", "Nb", "Nb", "Ni", "Ni", "Ni", "Ni", "Ni", "Ni", "Ni", "Ni", "Ni", "Ni", "Ni", "Ni", "Ni", "Ni", "Ni", "Ni", "Ni", "Ni", "Nb", "Nb", "Nb", "Nb", "Nb", "Nb"], "cartesian_positions_angstrom": [[-6.398, 0.083, -16.11], [-8.701, 1.382, -16.106], [-10.701, -4.28, -16.088], [-8.394, 3.852, -16.095], [-6.695, -2.393, -16.122], [-4.385, -3.718, -16.074], [-4.658, 3.285, -16.055], [-2.662, -0.521, -16.075], [-6.394, -9.371, -16.018], [-8.394, -5.571, -16.047], [-10.427, -1.797, -15.988], [-4.697, -6.18, -15.947], [-6.662, 2.34, -14.897], [-4.676, -1.478, -14.921], [-8.636, -3.3, -14.879], [-0.552, 0.352, -14.832], [-2.612, -5.186, -14.796], [-8.314, -0.764, -14.814], [-2.285, -2.701, -14.82], [-6.742, -7.059, -14.756], [-4.425, 1.003, -14.77], [-10.298, -6.489, -14.771], [-6.33, -4.538, -14.686], [-4.428, -8.376, -14.551], [-2.594, 1.698, -13.62], [-10.677, -4.163, -13.588], [-6.41, 0.176, -13.528], [-8.618, 1.393, -13.53], [-4.61, 3.186, -13.514], [-10.243, -1.718, -13.418], [-2.662, -0.685, -13.477], [-8.34, 3.817, -13.455], [-8.483, -5.464, -13.41], [-6.684, -2.21, -13.459], [-4.363, -3.502, -13.394], [-4.636, -6.169, -13.29], [-10.789, -6.199, -12.413], [-2.19, -2.888, -12.374], [-8.374, -0.653, -12.348], [-6.511, -4.21, -12.342], [-4.764, -1.096, -12.297], [-6.55, 2.311, -12.274], [-4.838, -10.499, -12.246], [-5.899, -8.066, -12.155], [-2.749, -5.237, -12.169], [-8.946, -3.332, -12.077], [-3.62, -8.425, -11.842], [-7.837, -6.935, -11.738], [-6.166, -9.756, -10.393], [-3.954, -5.853, -10.176], [-11.847, -5.554, -10.166], [-4.13, 0.035, -10.164], [-2.04, -4.169, -10.078], [-6.134, 1.456, -10.009], [-8.108, 0.033, -9.968], [-5.993, -4.517, -9.932], [-9.855, -4.148, -9.859], [-8.038, -5.769, -9.635], [-5.946, -8.635, -8.115], [-8.046, 4.323, -8.115], [-4.049, -1.347, -8.095], [-5.996, -2.845, -8.078], [-2.06, -2.772, -8.047], [-3.995, -7.102, -8.048], [-7.998, -1.415, -8.007], [-6.087, 2.844, -8.0], [-9.995, -2.756, -7.915], [-7.997, -7.296, -7.837], [-6.02, -4.257, -6.02], [-6.02, 1.419, -6.02], [-2.007, -4.257, -6.02], [-2.007, 1.419, -6.02], [-10.033, -4.257, -6.02], [-4.013, 0.0, -6.02], [-8.027, -5.676, -6.02], [0.0, 0.0, -6.02], [-4.013, -5.676, -6.02], [-8.027, 0.0, -6.02], [-4.013, -1.419, -4.013], [-8.027, -7.095, -4.013], [-8.027, 4.257, -4.013], [-4.013, -7.095, -4.013], [-8.027, -1.419, -4.013], [-6.02, -8.514, -4.013], [-6.02, -2.838, -4.013], [-10.033, -2.838, -4.013], [-2.007, -2.838, -4.013], [-6.02, 2.838, -4.013], [-2.007, 1.419, -2.007], [-6.02, -4.257, -2.007], [-10.033, -4.257, -2.007], [-2.007, -4.257, -2.007], [-6.02, 1.419, -2.007], [-4.013, -5.676, -2.007], [-4.013, 0.0, -2.007], [-8.027, 0.0, -2.007], [0.0, 0.0, -2.007], [-8.027, -5.676, -2.007], [-4.013, -7.095, 0.0], [-4.013, -1.419, 0.0], [-8.027, -1.419, 0.0], [-8.027, 4.257, 0.0], [-8.027, -7.095, 0.0], [-2.007, -2.838, 0.0], [-6.02, -8.514, 0.0], [-6.02, 2.838, 0.0], [-10.033, -2.838, 0.0], [-6.02, -2.838, 0.0], [-2.007, -4.257, 2.007], [-2.007, 1.419, 2.007], [-6.02, 1.419, 2.007], [-10.033, -4.257, 2.007], [-6.02, -4.257, 2.007], [0.0, 0.0, 2.007], [-4.013, -5.676, 2.007], [-8.027, -5.676, 2.007], [-8.027, 0.0, 2.007], [-4.013, 0.0, 2.007], [-8.027, 4.257, 4.013], [-4.013, -7.095, 4.013], [-8.027, -7.095, 4.013], [-8.027, -1.419, 4.013], [-4.013, -1.419, 4.013], [-10.033, -2.838, 4.013], [-2.007, -2.838, 4.013], [-6.02, -2.838, 4.013], [-6.02, 2.838, 4.013], [-6.02, -8.514, 4.013], [-10.033, -4.257, 6.02], [-2.007, -4.257, 6.02], [-6.02, -4.257, 6.02], [-6.02, 1.419, 6.02], [-2.007, 1.419, 6.02], [-8.027, 0.0, 6.02], [0.0, 0.0, 6.02], [-4.013, 0.0, 6.02], [-8.027, -5.676, 6.02], [-4.013, -5.676, 6.02], [-8.023, 4.05, 7.824], [-5.969, -8.441, 7.925], [-8.007, -7.132, 7.998], [-3.974, -7.098, 8.001], [-2.094, -2.838, 8.021], [-6.059, -2.765, 8.053], [-8.064, -1.357, 8.096], [-10.008, -2.873, 8.1], [-5.975, 2.731, 8.1], [-4.033, -1.312, 8.148], [-8.044, 5.561, 9.629], [-5.776, -9.819, 9.885], [-10.018, -4.548, 9.973], [-4.091, -5.668, 9.973], [-2.117, -4.238, 10.036], [-6.04, -4.183, 10.069], [-7.946, -5.845, 10.067], [-8.132, 0.012, 10.177], [-3.842, 0.27, 10.165], [-6.21, 1.654, 10.373], [-8.124, 4.45, 11.769], [-7.931, -7.694, 11.959], [-4.976, -9.059, 12.149], [-6.721, -5.32, 12.147], [-4.765, 1.328, 12.177], [-6.19, 3.347, 12.183], [-8.785, -1.174, 12.285], [-2.537, -3.431, 12.326], [-4.317, -6.437, 12.331], [-6.184, -2.977, 12.391], [-10.314, -4.543, 12.436], [-3.076, -0.414, 12.464], [-10.773, -2.372, 13.361], [-8.345, -3.504, 13.386], [-6.668, -0.752, 13.501], [-0.504, 0.229, 13.501], [-8.778, -6.086, 13.474], [-6.262, -7.381, 13.466], [-4.327, -1.998, 13.52], [-8.624, 3.12, 13.55], [-4.613, -4.402, 13.548], [-2.402, -5.613, 13.548], [-6.626, 1.661, 13.629], [-2.683, 1.55, 13.639], [-4.478, 2.962, 14.567], [-2.309, -0.875, 14.76], [-10.359, -4.505, 14.778], [-6.728, -5.23, 14.765], [-8.45, 0.933, 14.791], [-6.731, 4.308, 14.751], [-6.306, -2.752, 14.846], [-4.32, -6.485, 14.833], [-4.595, 0.316, 14.825], [-8.738, -1.544, 14.908], [-4.664, -8.981, 14.907], [-2.655, -3.41, 14.927], [-6.468, -7.499, 16.0], [-0.409, 0.081, 16.062], [-8.754, -6.211, 16.033], [-6.436, 1.952, 16.029], [-6.705, -0.565, 16.08], [-8.701, 3.253, 16.067], [-8.417, -3.751, 16.107], [-10.738, -2.418, 16.15], [-4.399, -1.871, 16.125], [-4.731, -4.336, 16.112], [-2.718, 1.356, 16.114], [-2.412, -5.643, 16.14], [-8.798, -1.577, 17.398], [-6.791, 4.119, 17.317], [-6.81, -5.353, 17.33], [-2.781, -3.459, 17.4], [-4.777, 0.327, 17.35], [-4.796, -9.132, 17.386], [-10.479, -4.689, 17.339], [-8.455, 0.987, 17.335], [-4.464, 2.889, 17.247], [-4.484, -6.584, 17.339], [-6.451, -2.794, 17.364], [-2.428, -0.895, 17.344], [-8.435, -3.753, 18.633], [-6.409, 1.935, 18.585], [-6.453, -7.536, 18.587], [-2.408, -5.638, 18.637], [-4.401, -1.843, 18.654], [-0.41, 0.038, 18.633], [-10.754, -2.439, 18.644], [-8.727, 3.236, 18.609], [-8.745, -6.239, 18.582], [-4.722, -4.331, 18.628], [-6.719, -0.542, 18.62], [-2.728, 1.346, 18.637], [-10.381, -4.629, 19.885], [-8.345, 1.066, 19.886], [-4.356, 2.94, 19.863], [-4.36, -6.521, 19.885], [-6.34, -2.73, 19.901], [-2.342, -0.831, 19.919], [-8.68, -1.492, 19.892], [-6.69, 4.175, 19.862], [-6.69, -5.289, 19.856], [-2.665, -3.382, 19.903], [-4.678, 0.397, 19.906], [-4.692, -9.073, 19.908], [-10.746, -2.446, 21.149], [-8.739, 3.246, 21.158], [-8.741, -6.235, 21.125], [-4.722, -4.328, 21.155], [-6.714, -0.547, 21.169], [-2.729, 1.327, 21.213], [-8.435, -3.754, 21.142], [-6.413, 1.935, 21.147], [-6.434, -7.544, 21.133], [-2.407, -5.636, 21.145], [-4.405, -1.841, 21.198], [-0.422, 0.035, 21.181], [-8.794, -1.568, 22.384], [-6.791, 4.107, 22.402], [-6.794, -5.36, 22.366], [-2.77, -3.451, 22.419], [-4.777, 0.334, 22.464], [-4.812, -9.143, 22.445], [-10.498, -4.697, 22.435], [-8.453, 0.997, 22.428], [-4.449, 2.875, 22.442], [-4.461, -6.585, 22.417], [-6.455, -2.803, 22.443], [-2.445, -0.896, 22.522]]}}], "notes_on_the_results": {"notes": ["the search could add or remove atoms at the chemical potentials given, as if from a reservoir, and the interface energy includes what that gained; had the two crystals been their only source, with pure elements left over, the same cells would give 0.99 J/m², or less if those elements reacted in turn"]}, "run_times": ["structure search with the learned potential PET-MAD, 5 runs (193 to 274 atoms): 1,022 to 1,629 s each on 16 vCPUs (AMD EPYC).", "r²SCAN relaxation in our DFT code, 2 runs (193 to 266 atoms): 343 to 468 s each on 60 vCPUs (AMD EPYC, Intel Xeon).", "r²SCAN single point in our DFT code (193 atoms): 731 s on 60 vCPUs (Intel Xeon).", "r²SCAN single point in our DFT code (266 atoms): 386 s on 60 vCPUs (AMD EPYC)."]}